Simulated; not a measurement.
{"formula": "MgNiRh2C", "space_group": "P4/mmm", "property": "relaxed structure and formation energy", "method": {"name": "r²SCAN", "program": "dft", "known_error": "On alloys and other crystals with few anions or none in our tests, it missed measured formation enthalpies by 0.05 eV per atom and volumes by 1.5% on average. Its competing phases and elements may have used one too. Put on one zero, their energies agreed within 0.13 meV per atom in nine of ten, but about one magnetic run in fifty ended in another state."}, "notes": ["A learned potential took the relaxation's first steps, and DFT finished it. No distortion of lower symmetry was looked for, except any that an order of spins or orbitals brings, so the crystal may be unstable against one.", "The hull is built from a list of measured and predicted phases of these elements, in the same method. Most of those were relaxed by a learned potential and then loosely by DFT, which in a few left the potential's cell as it was.", "In our tests the cohesive energies of 22 transition metals missed by 0.4 eV per atom on average, and a compound carries its elements' errors in proportion.", "The states at the Fermi level are averaged over about 0.1 eV.", "Our list of phases has no other structure of this formula, so none was compared."], "values": {"formation_energy_eV_per_atom": -0.259, "energy_above_hull_meV_per_atom": 0, "cohesive_energy_eV_per_atom": 5.23, "band_gap_eV": 0.0, "states_at_fermi_level_per_eV_per_atom": 0.13, "unenhanced_sommerfeld_coefficient_mJ_per_K2_per_mol_of_atoms": 0.3, "density_g_per_cm3": 8.11, "volume_Å3_per_atom": 12.31, "magnetic_order": "none", "dimensions_of_bonding": 3, "is_polar": false, "nearest_neighbours_Å": {"Ni–C": 1.88, "Rh–C": 2.02, "Mg–Rh": 2.76}, "neighbours": {"Mg": "8 Rh at 2.76 Å and 4 Ni at 2.86 Å [cuboctahedron]", "Ni": "2 C at 1.88 Å (180° apart), 8 Rh at 2.76 Å and 4 Mg at 2.86 Å", "Rh": "2 C at 2.02 Å (180° apart), 4 Mg at 2.76 Å, 4 Ni at 2.76 Å and 4 Rh at 2.86 Å", "C": "2 Ni at 1.88 Å and 4 Rh at 2.02 Å [CNi₂Rh₄ octahedron]"}, "shortest_distances_of_other_pairs_Å": {"Mg–Mg": 3.76, "Ni–Ni": 3.76}, "lowest_mixture_of_other_formulas": [{"formula": "MgRh3C", "space_group": "Pm-3m", "share_of_atoms": 0.667, "formation_energy_eV_per_atom": -0.267, "structure_is_by_analogy": true}, {"formula": "Mg2Ni6C", "space_group": "Fm-3m", "share_of_atoms": 0.3, "formation_energy_eV_per_atom": -0.18, "structure_is_from": "Alexandria"}, {"formula": "C", "share_of_atoms": 0.033}], "energy_above_that_mixture_meV_per_atom": -27}, "structure": {"cell": {"a": 4.045, "c": 3.763}, "sites": [["Mg", "1a", 0, 0, 0], ["Ni", "1c", 0.5, 0.5, 0], ["Rh", "2e", 0, 0.5, 0.5], ["C", "1d", 0.5, 0.5, 0.5]], "relaxed_in": "r²SCAN", "before_relaxation": {"source": "a calculated one from the Open Quantum Materials Database", "space_group": "P4/mmm", "cell": {"a": 4.078, "c": 3.799}, "sites": [["Mg", "1a", 0, 0, 0], ["Ni", "1c", 0.5, 0.5, 0], ["Rh", "2e", 0, 0.5, 0.5], ["C", "1d", 0.5, 0.5, 0.5]]}}, "notes_on_the_results": {"notes": ["The formation energy is relative to hcp Mg, ferromagnetic fcc Ni, fcc Rh and graphite.", "The relaxed crystal is itself among the listed phases, one from Alexandria.", "No lower state came from starting with parallel or opposed spins.", "It has no gap, as the valence and conduction bands overlap, by at least 0.56 eV."]}, "run_times": {"relaxation_and_ground_state": ["The learned potential PET-OMat, first guess at the structure, which DFT may not use (5 atoms): 11 s on 4 vCPUs (AMD EPYC).", "r²SCAN single point, 13 runs: from 4 s (5 atoms, 500 k-points, light settings) to 18 s (10 atoms, 252 k-points, spin-polarised, light settings) on 4 vCPUs (AMD EPYC), summing to 2.1 min.", "r²SCAN relaxation (5 atoms, 588 k-points, 5 steps): 12 s on 4 vCPUs (AMD EPYC).", "r²SCAN single point with band energies, 3 runs (5 atoms, 686 k-points): from 6 s (bands at 16 k-points) to 11 s (bands at 295 k-points) on 4 vCPUs (AMD EPYC), summing to 27 s.", "r²SCAN single point with band energies (5 atoms, 686 k-points, bands at 1,014 k-points): 8 s on 16 vCPUs (AMD EPYC).", "Together these used 14 vCPU-minutes."]}}